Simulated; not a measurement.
{"formula": "C5H7AgO2", "space_group": "P2_1/c", "property": "effective masses", "method": {"name": "r²SCAN+rVV10 without spin–orbit coupling or phonons, as the bare bands' conductivity masses, averaged over each edge's carriers at 300 K", "program": "The DFT code and BoltzTraP2 26.3.1"}, "notes": ["The layers lie in the bc plane.", "A carrier's mass is the harmonic mean over directions.", "The distance to the next band is the least at one k-point, among the states within 0.1 eV of the edge.", "Values are capped at 50 mₑ. A heavier mass is only rough, and the interpolation's noise can make it far too light.", "Coordinates of k are in the reciprocal axes of the conventional cell.", "The remaining notes are on the crystal's structure and ground state.", "r²SCAN+rVV10 puts Cu's and Ag's filled d levels too high, so such a compound's gap is typically 0.6 to 1.1 eV too narrow, and can close."], "caution": "Some of these results are doubtful; see the notes after them.", "values": {"electron_mass_mₑ": 3.8, "electron_masses_by_direction_mₑ": {"at 4° from c": 1.4, "at 4° from the normal to the bc plane": 12, "along b": 45}, "electron_mass_within_layers_mₑ": 2.8, "electron_density_of_states_mass_mₑ": 6.7, "effective_density_of_conduction_states_at_300_K_per_cm3": 4.3e+20, "conduction_bottom_at": "near k = (0.09, 0.04, 0.48)", "distance_to_the_next_conduction_band_eV": 0.0, "hole_mass_mₑ": 3.6, "hole_masses_by_direction_mₑ": {"along c": 2.0, "along b": 3.1, "along a": "over 50"}, "hole_mass_within_layers_mₑ": 2.4, "hole_density_of_states_mass_mₑ": 6.4, "effective_density_of_valence_states_at_300_K_per_cm3": 4.1e+20, "valence_top_at": "near k = (0.01, 0, 0.29)", "distance_to_the_next_valence_band_eV": 0.04}, "structure": {"cell": {"a": 10.051, "b": 8.807, "c": 5.892, "beta": 91.57}, "sites": [["Ag", "4e", 0.0691, 0.1231, 0.4109], ["H", "4e", 0.1577, 0.659, 0.7484], ["H", "4e", 0.2819, 0.6414, 0.1061], ["H", "4e", 0.3265, 0.2475, 0.0626], ["H", "4e", 0.388, 0.4969, 1.0056], ["H", "4e", 0.4076, 0.6874, 0.9179], ["H", "4e", 0.4171, 0.1121, 0.911], ["H", "4e", 0.4361, 0.1218, 0.21], ["C", "4e", 0.1539, 0.0141, 0.894], ["C", "4e", 0.2394, 0.5784, 0.7621], ["C", "4e", 0.253, 0.0201, 0.0886], ["C", "4e", 0.3341, 0.6001, 0.9589], ["C", "4e", 0.3645, 0.1314, 0.0685], ["O", "4e", 0.0867, 0.6049, 0.3638], ["O", "4e", 0.149, 0.1307, 0.7656]], "relaxed_in": "r²SCAN+rVV10", "starting_structure": "a measured one from the Crystallography Open Database"}, "ground_state": {"method": "r²SCAN+rVV10", "program": "dft", "energy_above_hull_meV_per_atom": 188, "magnetic_order": "none"}, "notes_on_the_results": {"notes": ["Holes, whose edge lies at a point near k = (0.01, 0, 0.29): 1.99 mₑ along c, 3.14 along b and 130 along a, with a harmonic mean of 3.63. Within the layers the mass runs from 1.99 mₑ along c to 3.14 along b, with a harmonic mean of 2.44. Their density-of-states mass, with all bands and valleys, is 6.39 mₑ. At the edge's own wavevector, the next band lies 0.33 eV lower. Among the states within 0.1 eV of the edge, that vertical distance falls to about 0.04 eV.", "The remaining notes are on the crystal's structure and ground state.", "Its volume ends 5% smaller than in the measured structure from which it began. The calculation leaves out thermal and zero-point expansion."], "on_the_method": {"known_error": "We have no test on bands as narrow as its electrons' and holes', whose masses depend strongly on the functional, and whose real carriers often hop as small polarons."}}, "run_times": {"this_property": ["r²SCAN+rVV10 single point with band energies, 7 runs (60 atoms, 24 k-points): from 22 s (bands at 2 k-points) to 95 s (bands at 320 k-points) on 16 vCPUs, summing to 5.8 min.", "BoltzTraP2, band interpolation and Boltzmann transport (60 atoms, 8 bands, 635 irreducible k-points): 15 s on 4 vCPUs (AMD EPYC).", "Together these used 94 vCPU-minutes."]}}